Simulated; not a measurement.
{"formula": "Co4IrS8", "space_group": "C2/m", "property": "magnetic ground state among collinear orders", "method": {"name": "r²SCAN", "program": "dft", "known_error": "On metals with no moment on V to Ni or in an f shell in our tests, it told rightly whether a magnet has a net moment or is an antiferromagnet in 4 of 7, gave moments to 7 of 18 that have no magnetic order, and made weak magnets' moments several times too large. Its competing phases and elements may have used any of our builds. Put on one zero, their energies agreed within 0.13 meV per atom in nine of ten, but about one magnetic run in fifty ended in another state."}, "notes": ["The moments are spins alone, and a site's is that within a sphere whose radius is about 0.4 of its atom's shortest bond.", "A label such as Co2 counts that element's sites, in the structure's order.", "The values with spin–orbit coupling rest on a further run, with no atom moved and the spins started along c. All the others leave it out.", "Plain r²SCAN's moments in the antiferromagnetic metals that we tested were about right where the measured ones are large, but 1 to 2 μB too high where those are about 2 μB or less. Plain r²SCAN also gives moments, small or large, to many metals that have no magnetic order.", "The magnetic orders were compared without spin–orbit coupling, which is strong on Ir, and can change which is lowest."], "caution": "Some of these results are doubtful; see the notes after them.", "values": {"magnetic_order": "antiferromagnetic", "kind_of_order_is_decided_in_this_method": false, "net_moment_μB_per_formula_unit": 0.0, "site_moments_μB": {"Co2": [0.16, -0.16], "Ir": [0.34, -0.34], "S1": [0.04, -0.04]}, "with_spin_orbit": {"sizes_of_spin_moments_μB": {"Co": {"from": 0.0, "to": 0.15}, "Ir": 0.33}}, "without_it_on_the_same_k_points": {"sizes_of_spin_moments_μB": {"Co": {"from": 0.0, "to": 0.16}, "Ir": 0.34}}, "list_of_orders": [{"order": "the ground state's order (spins opposed in all of the Co2–Co2 pairs at 5.68 Å and none of the Ir–Ir pairs at 6.16 Å)", "energy_meV_per_magnetic_atom": -2.1}, {"order": "parallel spins", "energy_meV_per_magnetic_atom": 0}, {"order": "spins opposed in all of the Ir–Ir pairs at 6.16 Å (0.1 μB on Co)", "energy_meV_per_magnetic_atom": 3.6}]}, "structure": {"cell": {"a": 10.315, "b": 6.726, "c": 7.707, "beta": 131.34}, "sites": [["Co", "4g", 0, 0.2654, 0], ["Co", "4i", 0.2692, 0, 0.5098], ["Ir", "2c", 0, 0, 0.5], ["S", "4i", 0.0191, 0, 0.8263], ["S", "4i", 0.4625, 0, 0.1616], ["S", "8j", 0.2215, 0.2423, 0.6677]], "relaxed_in": "r²SCAN", "starting_structure": "a calculated one from the Alexandria database"}, "ground_state": {"method": "r²SCAN", "program": "dft", "energy_above_hull_meV_per_atom": 81}, "notes_on_the_results": {"notes": ["By their coarse meshes of k-points, the list's energies can be several meV off.", "The magnetic order is undecided, since the lowest states are too close to rank with confidence. One of them has a net moment of 1.0 μB per formula unit, and the values are for another. Spins are parallel out to 6.16 Å, and opposed in all of the Ir–Ir pairs at 6.69 Å and in none at 6.73 Å. The spins form alternating (001) layers, 5.8 Å apart.", "This is the lowest state found from 15 collinear starts. The list's distances and energies, per Ir, are from rougher runs with fewer k-points, on the structure relaxed from parallel spins. With the full k-points, and relaxed only where that promised a gain, this state lies 2.0 meV per Ir below parallel spins. Relaxing this order promised next to no gain, so its structure is the one to which the parallel start relaxed. The list leaves out the state without moments, which lies at +85.", "The ground state's bands, in r²SCAN, touch or overlap only slightly, and that functional can close a real gap.", "Spin–orbit coupling takes the ground state's density of states at the Fermi level from 0.11 to 0.07 per eV per atom."]}}